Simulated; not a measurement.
{"formula": "EuS", "space_group": "Fm-3m", "property": "the thermal expansion, the Grüneisen parameter, and the volume and bulk modulus when warm", "method": {"name": "quasi-harmonic phonons, starting from the crystal as relaxed in r²SCAN+rVV10", "program": "The DFT code; the learned potential PET-OMat", "settings": {"functional": "r2SCAN", "axes": false}, "run_in": "r²SCAN+rVV10", "by_quantity": ["bulk modulus: r²SCAN+rVV10, Reuss's bound at 300 K", "Grüneisen parameter, linear thermal expansion: r²SCAN+rVV10, quasi-harmonic to first order, at 300 K", "heat capacity: r²SCAN+rVV10, quasi-harmonic to first order, at constant pressure, with the electrons' part, if any, at 300 K", "mean linear thermal expansion: r²SCAN+rVV10, quasi-harmonic to first order"], "in_general": "Phonons at a few wavevectors are calculated with the crystal pulled and pushed, after relaxing it in the chosen functional. Grüneisen's relation gives the expansion, at the volume of 0 K. Further anharmonicity and magnetic disorder are left out. For 50 simple crystals at 300 K, PBEsol and r²SCAN were typically 5–10% off measurement, and one time in ten a quarter off (Adachi, 2009; Corruccini and Gniewek, 1961; others). The DFT code gives the forces and stresses. Our own scripts take the compliance and the phonons by finite differences, and sum over the modes. Learned potentials, on structures that they relaxed, usually guide the choice of wavevectors and swelling.", "caveats": ["Learned potentials only chose its wavevectors and screened its stability.", "Here the full approximation takes each frequency as a straight line in the strain. In our test on seven cubic crystals, a fifth to a third of its rise over the first-order value came from that simplification.", "The ground state's runs didn't search the filling of the open d or f shell, so a state of lower energy, perhaps with a gap, may have been missed.", "This first-order formula was chosen here over the full quasi-harmonic one because it matched measured expansions better, and this crystal may have been among those compared."]}, "structure": {"cell": {"a": 5.835}, "sites": [["Eu", "4a", 0, 0, 0], ["S", "4b", 0.5, 0.5, 0.5]], "relaxed_in": "r²SCAN+rVV10", "starting_structure": "a measured one from the Crystallography Open Database"}, "values": {"mean_linear_thermal_expansion_at_300_K_by_r²SCAN+rVV10_in_10⁻⁶/K": 13.1, "mean_linear_thermal_expansion_from_300_to_1000_K_by_r²SCAN+rVV10_in_10⁻⁶/K": 13.3, "mean_Grüneisen_parameter_at_300_K_by_r²SCAN+rVV10": 1.39, "thermal_pressure_coefficient_at_300_K_by_r²SCAN+rVV10_in_MPa/K": 2.22, "Reuss_bulk_modulus_at_300_K_by_r²SCAN+rVV10_in_GPa": "54.8 (and 57.6 at 0 K without vibrations)", "heat_capacity_at_constant_pressure_at_300_K_by_r²SCAN+rVV10_in_J/(K·mol_of_atoms)": 24.4, "volume_at_300_K_with_vibrations_by_r²SCAN+rVV10_in_Å³_per_atom": "25.16 (and 24.83 without them)", "mean_linear_thermal_expansion_at_300_K_in_the_full_quasi-harmonic_approximation_by_r²SCAN+rVV10_in_10⁻⁶/K": 13.9, "share_of_the_positive_part_of_the_expansion_at_300_K_that_modes_with_a_negative_Grüneisen_parameter_cancel_by_r²SCAN+rVV10_in_%": 0}, "notes_on_the_results": {"notes": ["Thermal expansion, quasi-harmonic to first order, in the DFT code with r²SCAN+rVV10. The phonons are frozen waves at 6 special wavevectors, in supercells of up to 12 atoms, with the crystal pulled and pushed by up to 0.8%. As a check, a set that samples the zone more coarsely (5 special wavevectors, in supercells of up to 8 atoms) gives a mean coefficient of 12.7 × 10⁻⁶/K and a mean Grüneisen parameter of 1.35. Both sets were chosen by the learned potential PET-OMat, which gives 16.3 × 10⁻⁶/K for the mean coefficient, on a structure that the potential relaxed and DFT didn't.", "At 300 K the mean linear coefficient is 13.1 × 10⁻⁶/K. The mean coefficient is 8.8 at 100 K, 12.2 at 200 K, 13.3 at 400 K, 13.4 at 500 K, 13.4 at 700 K, 13.2 at 1000 K and 12.9 at 1300 K, and averages 13.3 from 300 to 1000 K. The modes and the stiffness are kept as at 0 K, so a real crystal's coefficient usually rises further when hot.", "At 300 K the coefficient is the mean Grüneisen parameter, 1.39, times the heat capacity, 1.60 J/(K cm³), over three times the bulk modulus, 56.5 GPa by Reuss's bound, all at the volume that zero-point motion gives at 0 K. The first two multiply to the thermal pressure coefficient, by which the pressure rises at fixed volume: 2.22 MPa/K. The full quasi-harmonic approximation, which lets the crystal soften as it swells, gives 13.9 × 10⁻⁶/K, which is no surer. Here the full approximation takes each frequency as a straight line in the strain. In our test on seven cubic crystals, a fifth to a third of its rise over the first-order value came from that simplification.", "The lower half of the modes, at 90 cm⁻¹ on average and with 95% of their kinetic energy on Eu, have a Grüneisen parameter of 1.25, and add 6.0 × 10⁻⁶/K to the mean coefficient. For the upper half (226 cm⁻¹, 95% on S) those are 1.64 and 7.3. In the coarser set of wavevectors the parameters differ from these by up to 0.06, and the frequencies by up to 1%. The electrons add −0.3 × 10⁻⁶/K to the mean coefficient. No mode at these wavevectors has a negative Grüneisen parameter.", "Zero-point motion changes the static crystal's volume by +0.51%, and warming to 300 K by a further +0.84%, which makes 25.16 Å³ per atom. That takes the bulk modulus from the static crystal's 57.6 GPa to 54.8. The heat capacity at 300 K is 24.0 J/(K·mol of atoms) at constant volume, and 24.4 at constant pressure. Of each, 0.4 is the electrons'.", "The calculated modes' frequencies follow, in cm⁻¹ at the volume of 0 K, with each one's Grüneisen parameter under an even pressure in brackets. At q = (1/6, 1/6, 1/6), which stands for 7.4% of the zone: 2 × 47 (1.75), 62 (1.14), 2 × 210 (1.98), 225 (1.57). At L, which stands for 3.7% of the zone: 2 × 91 (1.98), 134 (1.13), 2 × 218 (1.68), 253 (1.21). At q = (1/2, 1/6, 1/6), which stands for 22.2% of the zone: 66 (1.05), 71 (1.14), 107 (1.54), 214 (1.89), 216 (1.82), 242 (1.30). At q = (1/2, 1/2, 1/6), which stands for 22.2% of the zone: 82 (0.99), 90 (2.05), 123 (1.25), 218 (1.67), 220 (1.76), 247 (1.27). At q = (5/6, 1/6, 1/6), which stands for 22.2% of the zone: 81 (1.03), 88 (0.95), 107 (0.98), 217 (1.82), 223 (1.73), 237 (1.47). At q = (5/6, 1/2, 1/6), which stands for 22.2% of the zone: 92 (1.36), 93 (0.99), 114 (1.18), 221 (1.68), 225 (1.68), 239 (1.43). Here q is in the reciprocal axes of the conventional cell.", "In DFT the crystal is stable at the wavevectors that were calculated, near the volume that zero-point motion gives it, and hasn't been tested elsewhere. The electrons are smeared by 0.25 eV, which can hide an instability that comes from states near the Fermi level. The crystal is stable throughout the zone in the learned potential PET-OMat, on a structure that the potential relaxed and DFT didn't. Left out are defects, melting and other changes of phase, and any anharmonicity beyond the modes' shift with strain. The spins keep their order at 0 K, so what its loss does to the volume, which makes Invar and other magnets shrink, is left out too. Eu keeps one valence at every temperature here, though in some real metals that changes, and the volume with it."]}, "run_times": {"this_calculation": ["The learned potential PET-OMat, relaxation, and quasi-harmonic phonons in supercells (2-atom unit cell): 19 s on 4 vCPUs (AMD EPYC).", "r²SCAN+rVV10 single point, 8 runs (spin-polarised): from 19 s (2 atoms, 16×16×16 k-mesh) to 3.2 min (4 atoms, 256 k-points) on 4 vCPUs, summing to 12 min.", "r²SCAN+rVV10 single point, 30 runs (spin-polarised): from 1.8 min (8 atoms, 128 k-points) to 17 min (12 atoms, 120 k-points) on 16 vCPUs (Intel Xeon), summing to 3.1 h.", "Together these used 50 vCPU-hours."]}}